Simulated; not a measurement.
{"formula": "Sc2PdAl8", "space_group": "P4/mmm", "property": "optical response and colour of a metal", "method": {"name": "r²SCAN", "program": "dft", "known_error": "In our tests on 21 metals, its reflectance near 633 nm missed the measured one by 4 percentage points in the median, but by 19 to 28 in copper, TiN and AuAl₂, and in an earlier test by 38 in VN."}, "notes": ["The spectrum is that of independent particles, without local fields or spin–orbit coupling. The free electrons' damping isn't calculated, but taken as 0.1 eV. The transitions between bands are smeared by 0.1 eV, and their lifetimes, which would smooth peaks and dips, are left out.", "A reflectance is a flat surface's at normal incidence, and the colour is that of its mirror reflection in daylight. They and ε are means over polarisations. The film is free-standing and has that mean ε, and the sunlight is AM1.5G. The sphere is far smaller than the wavelength, and a value for a range is a mean over photon energy. The dip is the lowest clear local minimum from 390 to 750 nm, and its place is only rough.", "The lowest plasmon is taken as the first energy at which ε₁ rises through zero with an ε₂ under 2, or under 5 if that zero is sharp. The strongest peak of energy loss can lie far higher. Over 8 eV ε₁ often grazes zero, so the plasmon can be many eV wide, and another zero could have counted. Its energy hasn't been tested against measurement."], "values": {"unscreened_plasma_energy_of_free_electrons_eV": 4.93, "least_unscreened_plasma_energy_over_polarisations_eV": 3.21, "polarisation_of_plasmon_and_onset": "across c", "lowest_plasmon_eV": 15.88, "interband_onset_eV": null, "reflectance_percent": {"450 nm": 61, "550 nm": 58, "633 nm": 55, "650 nm": 54}, "permittivity_at_633_nm": {"ε1": 8.3, "ε2": 28}, "dip_in_reflectance": {"wavelength_nm": 700, "reflectance_percent": 52}, "interband_ε2": {"0.5 eV": 22, "0.75 eV": 18, "1 eV": 23, "1.25 eV": 27, "1.5 eV": 27, "2 eV": 28, "3 eV": 17, "5 eV": 9.2}, "colour_CIELAB": {"L*": 81, "a*": -1, "b*": -3, "C*": 3}, "sunlight_absorbed_by_an_opaque_piece_percent": 41, "daylight_through_a_10_nm_film_percent": 15, "width_of_hyperbolic_range_eV": 0.0, "absorption_of_a_small_sphere_in_water_um2_per_um3": {"400 to 700 nm": 11, "700 to 1350 nm": 5.1}, "mean_interband_ε2_from_800_to_2500_nm": 23}, "structure": {"cell": {"a": 4.173, "c": 10.821}, "sites": [["Sc", "2g", 0, 0, 0.3147], ["Pd", "1a", 0, 0, 0], ["Al", "2e", 0, 0.5, 0.5], ["Al", "2h", 0.5, 0.5, 0.3093], ["Al", "4i", 0, 0.5, 0.1311]], "relaxed_in": "r²SCAN", "starting_structure": "a calculated one from the Alexandria database"}, "ground_state": {"method": "r²SCAN", "program": "dft", "energy_above_hull_meV_per_atom": 11, "magnetic_order": "none"}, "notes_on_the_results": {"notes": ["The free electrons' plasma energy is 4.93 eV (5.6 across c and 3.2 along c). The plasmon is given for light polarised across c, where the crystal conducts best. That polarisation's ε₁ first rises through zero at 1.06 eV, but with an ε₂ of 20 that is too damped to count as a plasmon. The lowest zero that is sharp, or has little loss, is the plasmon at 15.88 eV.", "Up to 8 eV, the mean ε₂ of the transitions between bands has local peaks of 29 at 1.4 eV and 28 at 2.2 eV. For light polarised across c, the ε₂ of the transitions between bands is already over 1 at 0.3 eV, the lowest energy that is looked at, so no onset is given. A clear window, in which it stays under 1 just above the plasmon, is looked for only where the plasmon lies under 5 eV.", "At 633 nm, depending on the polarisation, it reflects 56% across c and 53% along c, a contrast of 3 points.", "The absorption of a small sphere of it in water has no strong, clear peak between 0.5 and 5 eV, but rises to 50 μm² per μm³ by 5 eV. The sphere's plasmon needs ε₁ near −3.5 and a small ε₂.", "From 0.59 eV to 1.05 eV, ε₁ is negative for one polarisation and positive for another, and that is the widest of several such stretches. But to count as hyperbolic it has to be larger in size than ε₂ in both, and no such range is 0.05 eV wide. Within that stretch it comes nearest at 0.87 eV, where ε is −12 + 19i across c and 19 + 32i along c."]}, "run_times": {"this_property": ["r²SCAN single point with independent-particle optics (11 atoms, 324 k-points, 71 empty bands): 5.9 min on 4 vCPUs (AMD EPYC)."]}}